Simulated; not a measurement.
{"formula": "Sr2SnMoO6", "space_group": "P2_1/c", "property": "electronic permittivity and Born charges", "method": {"name": "HSE06 perturbation theory, with the ions held, on the structure from r²SCAN, in its magnetic order", "program": "dft", "known_error": "In our tests of HSE06 on 15 magnetic insulators, beside four in which it gave no value or didn't finish, the electronic permittivity was typically 6% from the measured one, and no crystal's mean error was much over 10%, except in two compounds of Eu, whose values were 20 and 51% too high, but no tested crystal had a moment on a 4d or 5d metal."}, "notes": ["The indices and the reflectance, at normal incidence, hold well below the gap and above the vibrations, and the polarisability is by Clausius and Mossotti's relation. A single permittivity is a mean over directions, and the single index and the reflectance follow from the mean electronic permittivity. The principal indices are listed lowest first, and the birefringence is their spread.", "Tensors have x along a and y in the plane of a and b, and a Born tensor is that of the atom at its site's listed position, with a row for each direction of the field. An element's sites are numbered in the structure's order.", "The structure's stability wasn't tested in HSE06.", "The values leave out spin–orbit coupling.", "The remaining notes are on the crystal's structure and ground state.", "r²SCAN can choose the wrong magnetic order, or give one to a crystal that really has none."], "caution": "Some of these results are doubtful; see the notes after them.", "values": {"electronic_permittivity": 4.35, "refractive_index": 2.09, "principal_refractive_indices": [2.053, 2.093, 2.111], "birefringence": 0.059, "reflectance_below_the_gap": 0.124, "electronic_polarisability_Å3_per_formula_unit": 16.5, "electronic_permittivity_tensor": [[4.45, 0, -0.04], [0, 4.38, 0], [-0.04, 0, 4.22]], "born_charges_e": [{"site": "Sr", "mean": 2.53, "tensor": [[2.61, -0.09, -0.05], [-0.11, 2.53, 0.02], [0.01, 0.03, 2.47]]}, {"site": "Sn", "mean": 4.99, "tensor": [[5.13, -0.24, 0.41], [0.21, 5.08, 0.03], [-0.37, 0.08, 4.76]]}, {"site": "Mo", "mean": 5.09, "tensor": [[5.53, -0.21, -0.78], [0.12, 5.56, -0.02], [-0.02, -0.06, 4.2]]}, {"site": "O1", "mean": -2.4, "tensor": [[-1.86, -0.02, -0.24], [-0.07, -1.71, 0.02], [-0.2, 0.03, -3.63]]}, {"site": "O2", "mean": -2.59, "tensor": [[-3.17, 1.12, 0.23], [1.17, -2.93, -0.16], [0.18, -0.07, -1.65]]}, {"site": "O3", "mean": -2.59, "tensor": [[-2.9, -1.14, 0.24], [-1.17, -3.21, 0.25], [0.21, 0.14, -1.66]]}]}, "structure": {"cell": {"a": 5.68, "b": 5.662, "c": 9.911, "beta": 124.86}, "sites": [["Sr", "4e", 0.2544, 0.0223, 0.7501], ["Sn", "2a", 0, 0, 0], ["Mo", "2d", 0.5, 0, 0.5], ["O", "4e", 0.1793, 0.0136, 0.2466], ["O", "4e", 0.2651, 0.7207, 0.037], ["O", "4e", 0.3166, 0.2264, 0.0352]], "relaxed_in": "r²SCAN", "starting_structure": "a calculated one from the Alexandria database"}, "ground_state": {"method": "r²SCAN", "program": "dft", "energy_above_hull_meV_per_atom": 83, "magnetic_order": "ferromagnetic", "kind_of_order_is_decided_in_this_method": false}, "notes_on_the_results": {"notes": ["Where the gap without exact exchange is narrow or closed, as it is here, HSE06's electronic permittivity can be far off.", "The remaining notes are on the crystal's structure and ground state.", "The magnetic order is undecided, since the lowest states are too close to rank with confidence.", "The gap depends on the order: in r²SCAN and on the same k-points, another state, with opposed spins and no net moment, has a gap of 0.39 eV.", "Without a U, the gap in r²SCAN of a compound with moments on an open d shell can be several times too narrow."]}, "run_times": {"this_property": ["HSE06 single point (20 atoms, 36 k-points, spin-polarised): 71 s on 16 vCPUs (Intel Xeon).", "HSE06 DFPT permittivity and Born charges with their ground state (20 atoms, 36 k-points, further k-points of its own for the field's response, spin-polarised): 13 min on 32 vCPUs (Intel Xeon).", "Together these used 7.0 vCPU-hours."]}}